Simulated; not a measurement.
{"formula": "FrLuPo2", "space_group": "R-3m", "property": "Bader charges", "method": {"name": "r²SCAN+rVV10, with Bader's analysis of the density", "program": "our DFT code", "known_error": "In our tests on over 100 crystals, our DFT code's and VASP's mean charges of an element differed by 0.01 e in the median, and by about 0.3 e at most, in perchlorates, where our DFT code's match a calculation with all the electrons."}, "notes": ["A Bader charge is not an oxidation state: in a salt it's usually smaller, and in an alloy it also counts how the atoms share the space.", "Our own script averages the atoms' charges, and gives any maximum of the density on a bond between two like atoms of a non-metal or metalloid to those atoms.", "The values leave out spin–orbit coupling.", "The remaining notes are on the crystal's structure and ground state.", "Nearly all the compounds of Fr and Po from which the hull is built are copies of like elements' compounds, so a missing competing phase is likelier than usual.", "The ground state's two gaps alone don't show whether spin–orbit coupling has inverted the bands.", "Without spin–orbit coupling, the gap in r²SCAN+rVV10 of a compound of Pb, Bi or Po can be far wider than the real one, as it is in PbTe and Bi₂Te₃.", "With spin–orbit coupling a gap in r²SCAN+rVV10 is usually too narrow, unless the bands are inverted, so it needn't be nearer the real one than the gap without."], "values": {"mean_charges_e": {"Fr": 0.73, "Lu": 1.76, "Po": -1.25}, "mean_basin_volumes_Å3": {"Fr": 44.6, "Lu": 17.1, "Po": 51.0}}, "structure": {"cell": {"a": 4.536, "c": 27.567}, "sites": [["Fr", "3a", 0, 0, 0], ["Lu", "3b", 0, 0, 0.5], ["Po", "6c", 0, 0, 0.2289]], "relaxed_in": "r²SCAN+rVV10", "starting_structure": "a guess, made by putting other elements into another crystal's structure, with its cell estimated from like compounds, by learned potentials and a fit to DFT's volumes"}, "ground_state": {"method": "r²SCAN+rVV10", "program": "our DFT code", "energy_above_hull_meV_per_atom": 0, "magnetic_order": "none"}, "run_times": {"this_property": ["Our DFT code, r²SCAN+rVV10 single point with Bader charges (4 atoms, 256 k-points): 15 s on 4 vCPUs (AMD EPYC)."]}}